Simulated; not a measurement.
{"film": "amorphous In–Ga oxide (In:Ga = 3:1)", "defect": "one added H", "method": "Plane-wave PAW DFT in VASP 6.6.1, with the potentials In_d, Ga_d_GW, Zn, O and H, at 450 eV, in a periodic amorphous cell of about 72 metal atoms, made self-consistent at the one k-point (¼, ¼, ¼). Each run begins with a rough one in PBEsol, which in a charged cell gives a BRMIX warning, as it starts from neutral atoms. Every run is a single point at a structure that r²SCAN relaxed in our DFT code, in a cell that a learned potential had quenched. A defect's structure is a minimum from a search about one site. It needn't be the lowest there, nor its charge the stable one. The cell has one defect for about 100 O, and a uniform background cancels any charge. Its O are matched to the perfect film's by the least movement, which also names any vacant site, and a distance from the defect is from the nearest of that site and its H. r²SCAN and LAK are meta-GGAs, and HSE06 is a screened hybrid. A quadrupole coupling, as NMR sees it, is C_Q = eQV_zz/h, where V_zz is the largest principal value in size of the electric field gradient at the nucleus, with the atoms at rest and no spin. η is that tensor's asymmetry, from 0 to 1, and near 1 the sign of C_Q means little. Q is 2.85783 for ²H, −25.58 for ¹⁷O, 772 for ¹¹⁵In, 107 for ⁷¹Ga and 122 for ⁶⁷Zn, in mb (Pyykkö, Mol. Phys. 116, 1328, 2018), the last good to 8%. The cores are frozen, so their polarisation is left out. The atoms described are any H, any hydroxyl's O, the nearest metal to any H on metal and, where electrons are trapped, the nearby metal or pair of metals whose spheres gain most s electrons in r²SCAN. Beside an H, those must also match the metals that hold the electrons in our DFT code. If that leaves no O or no metal, the most changed one is added, which is that within 4 Å whose 1s level the defect moves most, up or down. In, Ga and Zn count as bonded to O within 2.65, 2.35 and 2.5 Å, and to H within 2.45, 2.2 and 2.25, and H to O within 1.3.", "film's_making": "The film is modelled by 8 cubic, periodic and stoichiometric cells of 180 atoms, with no surface and no hydrogen of their own. A learned potential cooled each from a melt, at 10 K/ps from 1,900 to 700 K, at no pressure. r²SCAN relaxed the cells to zero pressure, though a cube keeps a shear stress of about 1 GPa, and aged them: it put a vacancy (neutral, and +2) or a proton at each O, or a hydride beside each metal atom, relaxed, undid that and relaxed again, and kept any form that was over 0.04 eV lower with no O–O or metal–metal bond. A wider search can still find lower ones. A sputtered or ALD film isn't made so, and its structure may differ.", "known_errors": "Against PySCF's r²SCAN with all electrons in 11 small molecules, the gradients at In, Ga and Zn were on average 10 to 12% too small with the usual potentials, and 2 to 4% with semicore ones, which free the next s and p shells. With either they were about 4% too small at O, and 3% too large at H. In four cells of amorphous InGaZnO₄, semicore potentials raised In's by 10%, Ga's by 9% and Zn's by 4%. No value here is corrected for that. In five defects' cells with the usual potentials, a cutoff of 600 eV or four k-points moved an element's in r²SCAN by under 1% on average. No larger cell was tried, and no second code has repeated a film.", "lab_check": "Against seven measured couplings of Zn, Ga and O in crystalline oxides and hydroxides, r²SCAN's median miss was 20%, which misses our bar of 15%, LAK's 20% and HSE06's 18%. r²SCAN's were 20 to 26% too small at three Ga, 43% at the one Zn, and up to 17% too large at three O. With semicore potentials, which we tried afterwards, its median miss was 18%. We found none at In or H, or in a film.", "series": "Quadrupole couplings: added H atoms in amorphous In–Ga oxide (In:Ga = 3:1)", "cell": {"name": "cell 5, site 174", "atoms_with_no_defect": "In54 Ga18 O108", "side_Å": 13.21, "film's_density_g/cm³": 6.51}, "charge": "−1", "hydrogen_is": "H on metal", "atoms_within_4_Å_of_the_defect_or_described_below,_by_their_numbers_in_this_cell,_xyz_in_Å": "H 180: 0.00 0.00 0.00; Ga 65: -0.02 -1.34 0.88; O 119: -0.76 2.15 0.51; O 72: 1.38 -2.14 -0.15; O 128: -1.30 -0.70 2.20; O 174: -1.28 -2.36 -0.31; O 96: 1.41 -0.81 2.33; Ga 61: -2.43 -1.16 -1.09; In 9: -2.20 1.09 1.59; In 43: 2.39 -0.80 -1.67; O 129: -1.71 -0.35 -2.53; O 105: 1.36 0.57 -2.85; Ga 63: 0.62 2.78 1.56; O 99: -3.33 0.14 -0.07; Ga 60: 2.97 -0.02 1.62; O 86: 3.38 0.15 -0.12; O 91: 1.13 -2.05 -2.92; O 98: 1.07 1.83 3.09; In 5: 0.37 -3.52 -1.57; In 31: 0.08 0.11 3.89; O 126: 1.91 3.45 0.44; In 27: -0.13 -0.69 -3.92; O 94: -0.74 -3.29 2.13", "about_this_form": ["This form came from a search for H on metal, which usually isn't the lowest at this charge: in r²SCAN a hydroxyl beside a metal–metal bond is often lower."], "nuclei": [{"nucleus": "²H of atom 180", "is": "an H on metal", "neighbours_(and_how_many_O_each_metal_has)": "Ga at 1.60 Å (4 O); nearest O at 2.34 and 2.55 Å", "C_Q_MHz": {"r²SCAN": 0.059, "LAK": 0.061, "HSE06": 0.059}, "η": {"r²SCAN": 0.07, "LAK": 0.07, "HSE06": 0.07}}, {"nucleus": "¹⁷O of atom 94", "is": "the most changed O within 4 Å", "neighbours_(and_how_many_O_each_metal_has)": "In at 2.09 Å (5 O), In at 2.15 Å (6 O), In at 2.15 Å (6 O)", "from_the_defect_Å": 3.99, "in_the_perfect_film": "Ga at 1.94 Å (5 O), In at 2.13 Å (5 O), In at 2.20 Å (6 O), In at 2.22 Å (6 O)", "moved_from_there_Å": 0.03, "in_the_perfect_film_in_r²SCAN": {"C_Q_MHz": -1.52, "η": 0.15}, "C_Q_MHz": {"r²SCAN": 1.04, "LAK": 0.92, "HSE06": 1.14}, "η": {"r²SCAN": 0.58, "LAK": 0.67, "HSE06": 0.53}}, {"nucleus": "⁷¹Ga of atom 65", "is": "the nearest metal to an H on metal", "neighbours": "O at 1.91, 1.94, 2.01 and 2.11 Å; H at 1.60 Å; nearest metal Ga at 3.11 Å", "from_the_defect_Å": 1.6, "in_the_perfect_film": "O at 1.87, 1.87, 1.94, 1.99 and 2.07 Å; nearest metal In at 3.20 Å", "moved_from_there_Å": 0.49, "in_the_perfect_film_in_r²SCAN": {"C_Q_MHz": -24.6, "η": 0.67}, "C_Q_MHz": {"r²SCAN": 17.2, "LAK": 17.5, "HSE06": 17.8}, "η": {"r²SCAN": 0.26, "LAK": 0.25, "HSE06": 0.21}}], "other_atoms_within_4_Å": {"columns": "the atom (and its neighbours), its distance from the defect in Å, C_Q in MHz in the perfect film in r²SCAN, the same here in r²SCAN, LAK and HSE06, and η here in r²SCAN", "rows": ["O 119 (In2Ga) 2.34 4.97 6.31 6.08 6.50 0.33", "O 72 (In3Ga) 2.55 -2.55 1.48 1.46 1.56 0.65", "O 128 (In3Ga) 2.64 2.55 1.56 1.42 1.63 0.85", "O 174 (In2Ga2) 2.70 -2.91 -2.91 -2.76 -3.01 0.76", "O 96 (In2Ga2) 2.84 -3.17 -2.94 -2.89 -2.98 0.87", "Ga 61 (4 O) 2.90 13.9 15.5 15.6 16.1 0.69", "In 9 (5 O, was 6 O) 2.92 -216 -183 -183 -194 0.73", "In 43 (6 O) 3.02 344 347 343 363 0.66", "O 129 (In2Ga) 3.07 5.15 5.33 4.90 5.60 0.48", "O 105 (In3) 3.21 5.03 5.13 4.73 5.41 0.40", "Ga 63 (4 O) 3.24 11.9 11.7 11.8 12.6 0.65", "O 99 (InGa2) 3.34 4.58 4.58 4.26 4.81 0.72", "Ga 60 (4 O) 3.38 24.1 24.6 24.7 25.6 0.28", "O 86 (In2Ga) 3.39 4.20 4.17 3.86 4.31 0.68", "O 91 (In3Ga) 3.74 -1.61 1.60 1.62 -1.63 0.99", "O 98 (In2Ga) 3.75 5.57 5.64 5.36 5.80 0.53", "In 5 (7 O) 3.88 190 196 195 204 0.20", "In 31 (7 O) 3.89 -191 -180 -180 -189 0.34", "O 126 (In2Ga) 3.97 5.42 5.31 4.94 5.53 0.41", "In 27 (6 O) 3.98 -172 -175 -173 -184 0.51"]}, "run_times": ["r²SCAN ground state, with core levels and field gradients, in VASP, 2 runs (180 to 181 atoms): 562 to 747 s each on 16 vCPUs (AMD EPYC, Intel Xeon).", "LAK ground state, with core levels and field gradients, in VASP (181 atoms): 1,005 s on 16 vCPUs (AMD EPYC).", "HSE06 ground state, with core levels and field gradients, in VASP (181 atoms): 2,746 s on 16 vCPUs (Intel Xeon)."]}